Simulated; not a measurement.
{"formula": "InGa7As8", "space_group": "F-43m", "property": "point defect", "of": {"defect": "Pr on In's site"}, "method": {"name": "r²SCAN supercell at one k-point, searched from several starting structures in PBEsol, corrected for its size, and set against HSE06's band edges, with the 4f electrons of Pr held in the core, as many as Pr³⁺ has", "program": "VASP 6.6.1, with our DFT code for the band edges and the permittivity, and pydefect 0.10.1 for the correction", "known_error": "This sort of defect wasn't checked systematically, but donors' levels deeper than 0.1 eV were 0.4 eV from measured ones on average, and anion vacancies' 0.6 eV; any level at which the 4f shell of Pr gains or loses an electron is missing, and so is any charge that needs one; formation energies were 0.5 eV off for Schottky and Frenkel pairs, nearly all in halides, and a like calculation of neutral oxygen vacancies was 0.8 eV off."}, "notes": ["The 4f electrons of Pr are held in the core, so any band edge, level or trapping that they would bring is left out.", "An electron that might trap itself beside it wasn't sought. Only the nearest neighbours are listed, so longer bonds may be left out."], "structure": {"cell": {"a": 11.448}, "sites": [["In", "4a", 0, 0, 0], ["Ga", "4b", 0.5, 0.5, 0.5], ["Ga", "24g", 0.0001, 0.25, 0.25], ["As", "16e", 0.1298, 0.1298, 0.1298], ["As", "16e", 0.625, 0.625, 0.625]], "relaxed_in": "r²SCAN", "starting_structure": "an ordered model of a disordered alloy, made by putting other elements into a structure from the Materials Project or the Crystallography Open Database and relaxing it with the learned potential PET-OMat"}, "values": {"host_band_gap_eV": 1.05, "stable_charges": [0], "transition_levels": [], "formation_energy_with_fermi_level_at_valence_band_top_eV": {"+2": 3.09, "0": 2.68}, "formation_energy_with_fermi_level_in_mid_gap_eV": 2.68, "growth_for_these_energies": {"favours_the_defect": "most", "chemical_potentials_from_elements_at_0_K_eV": {"Pr": -3.54, "In": -0.78}, "in_equilibrium_with": ["the phases into which the crystal would decompose, in its place", "solid GaAs from the Materials Project", "solid PrAs from the Materials Project"]}}, "ground_state": {"method": "r²SCAN", "program": "our DFT code", "energy_above_hull_meV_per_atom": 14, "magnetic_order": "none"}, "notes_on_the_results": {"notes": ["Charges from +2 to −2 were calculated, in a supercell of 64 atoms whose images lie 11.4 Å apart. There, at one mean-value k-point, away from Γ, VASP relaxed 13 defect structures with PBEsol, and then, with r²SCAN, the best at each charge that the defect held. A relaxation stops, often at its first step in the second functional, once it is predicted to gain under 4 meV more in the first or 8 meV in the second, and that gain is counted. One that runs out of steps may have up to 50 meV left. The size correction (after Kumagai and Oba) uses a static permittivity of 14.1.", "Aligned by the mean electrostatic potential, HSE06's valence-band top lies 0.16 eV below r²SCAN's, and its conduction-band bottom 0.23 eV above r²SCAN's, whose gap is 0.66 eV with the supercell's settings. Unless it is said below, a deep level stays put while those edges move, so its depth changes by that edge's shift.", "The defect is neutral at every Fermi level, with no level in the gap. No positive state was found to be stable in the gap (though the crossing (+2/0) lies only 0.20 eV inside the valence band).", "At a charge of 0, it has 4 As at 2.73 to 3.16 Å and 3 Ga at 3.31 Å, where In had 4 As at 2.57 Å, and lies 1.1 Å off the site.", "At a charge of +2 it or the atoms near it can rearrange, but the best such structure that was found misses being stable by 0.41 eV where it comes nearest: it has 4 As at 2.78 to 2.94 Å, where In had 4 As at 2.57 Å, and lies 1.0 Å off the site.", "These energies put the crystal 14 meV per atom above its competing phases of other formulas, which is within the functional's error, so it is taken as level with them, which narrows the chemical potentials' range or fixes them.", "The remaining notes are on the crystal's structure and ground state.", "At its size, the gap in r²SCAN is typically 20 to 40% too narrow, by our tests, and can be under half the real one."]}, "run_times": {"this_property": ["Our DFT code, r²SCAN single point (16 atoms, 3×3×3 k-mesh): 6 s on 4 vCPUs (AMD EPYC).", "Our DFT code, HSE06 single point (16 atoms, 4×4×4 k-mesh): 68 s on 16 vCPUs (AMD EPYC).", "Our DFT code, r²SCAN single point with band energies (16 atoms, 4×4×4 k-mesh, bands at 4 k-points): 10 s on 4 vCPUs (AMD EPYC).", "Our DFT code, r²SCAN DFPT Γ-point phonons, permittivity and Born charges with their ground state (16 atoms, 5×5×5 k-mesh, 5×5×5 k-mesh for the density and further k-points of its own for the field's response): 1.9 min on 16 vCPUs (AMD EPYC).", "pydefect, finite-size charge corrections, 13 runs: 2 to 3 s each on 4 vCPUs, summing to 36 s.", "Its runs, timed or not, include those on the perfect crystal, and any on an element, but not those behind its hull of competing phases."]}}